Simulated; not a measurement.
{"formula": "Zr2Ni", "space_group": "I4/mcm", "property": "pair of antisites", "of": {"defect": "Ni and Zr on each other's sites", "charge": 0}, "method": {"name": "r²SCAN supercell, relaxed in a fixed cell", "program": "dft", "known_error": "It wasn't checked against measurement; in our tests larger cells changed it by up to 0.52 eV, and may change it by more where the two atoms aren't neighbours or leave their sites."}, "notes": ["Two nearby atoms of unlike elements, from among Ni and Zr, were exchanged in a supercell of 48 atoms that repeats every 10.5 Å, and all atoms were relaxed in the fixed cell."], "values": {"energy_to_exchange_two_nearby_atoms_eV": 1.93}, "structure": {"cell": {"a": 6.473, "c": 5.246}, "sites": [["Zr", "8h", 0.1644, 0.6644, 0], ["Ni", "4a", 0, 0, 0.25]], "relaxed_in": "r²SCAN", "starting_structure": "a measured one from the Crystallography Open Database"}, "ground_state": {"method": "r²SCAN", "program": "dft", "energy_above_hull_meV_per_atom": 0, "magnetic_order": "none"}, "notes_on_the_results": {"notes": ["The pair is Ni–Zr (2.75 Å), whose exchange takes 1.93 eV.", "The mean distance to the atoms that were nearest to each site goes from 2.73 to 2.98 Å with Zr on Ni's site (7 Zr and 3 Ni, which end at 2.45 to 3.44 Å) and from 2.88 to 2.83 Å with Ni on Zr's site (4 Zr and 3 Ni, which end at 2.39 to 3.53 Å). Those atoms are each site's nearest before the swap, and needn't be so afterwards. The distances that shorten by 0.4 Å or more, to under 3.6 Å, are 1 Ni–Zr from 3.42 to 2.78 Å and 1 Ni–Zr from 3.38 to 2.92 Å. In all, 1 Ni and 1 Zr move by 0.6 to 0.9 Å.", "A learned potential (PET-OMat) gave DFT its first guess, and found no other low minimum by pushing the atoms around this pair, leaving aside any in which it goes back."]}, "run_times": {"this_property": ["The learned potential PET-OMat, relaxations of a supercell with an antisite pair (48 atoms, 1 defect position): 23 s on 16 vCPUs (AMD EPYC).", "r²SCAN relaxation in a fixed cell, 2 runs (48 atoms, 3×3×3 k-mesh): 85 s (5 steps) and 1.8 min (4 steps) on 16 vCPUs (AMD EPYC).", "r²SCAN single point, 3 runs (48 atoms): from 2.5 min (3×3×3 k-mesh, spin-polarised) to 3.4 min (192 k-points) on 16 vCPUs (AMD EPYC), summing to 8.6 min.", "r²SCAN single point, 2 runs (6 atoms): 6 s (6×6×6 k-mesh) and 17 s (1,536 k-points) on 4 vCPUs (AMD EPYC).", "Together these used 3.3 vCPU-hours.", "Its runs, timed or not, include those on the perfect crystal."]}}